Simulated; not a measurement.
{"formula": "TlBiS2", "space_group": "R-3m", "property": "relaxed structure and ground state", "method": {"name": "vdW-DF2", "program": "VASP 6.6.1", "in_general": "The crystal is relaxed with density functional theory in VASP, a plane-wave PAW code, using vdW-DF2, a nonlocal van der Waals functional, with spin. DFT starts from a learned potential's guess (PET-MAD or PET-OMat) where that lies near the starting structure, and from the starting structure too where the guess goes far. A few collinear magnetic orders are tried wherever a moment survives, and the relaxation keeps the starting symmetry unless such an order lowers it. All this is at 0 K, for perfectly ordered crystals, without zero-point energy, spin–orbit coupling or a Hubbard U. VASP gives the energies, forces and stresses, and our own optimiser moves the atoms and the cell, with the stress corrected for the finite cutoff.", "caveats": ["Spin–orbit coupling, which is left out, may narrow or close this gap. In our tests on 266 insulators with bismuth, pooled over methods from PBE and r²SCAN to hybrids and G₀W₀, it took 0.45 eV off the gap in the median, and up to 1.7."]}, "structure": {"cell": {"a": 4.282, "c": 22.906}, "sites": [["Tl", "3a", 0, 0, 0], ["Bi", "3b", 0, 0, 0.5], ["S", "6c", 0, 0, 0.2366]], "relaxed_in": "vdW-DF2", "starting_structure": "a measured one from the Crystallography Open Database", "before_relaxation": {"space_group": "R-3m", "cell": {"a": 4.104, "c": 21.872}, "sites": [["Tl", "3a", 0, 0, 0], ["Bi", "3b", 0, 0, 0.5], ["S", "6c", 0, 0, 0.2376]]}}, "values": {"volume_Å3_per_atom": 30.31, "density_g_per_cm3": 6.54, "formation_energy_eV_per_atom": -0.532, "band_gap_eV": 0.63, "least_direct_gap_eV": 0.63, "magnetic_order": "none"}, "measured": ["Measured at 295 K: a = 4.104 Å and c = 21.872 Å (Teske and Bensch, Acta Crystallographica E, 2006; COD 2209681). The relaxed volume is 14.0% larger. In the measured cell, the relaxed fractional coordinates put every atom within 0.03 Å of its measured place."], "notes_on_the_results": {"notes": ["Relaxed TlBiS₂: space group R-3m, 4 atoms in the primitive cell, 30.31 Å³ per atom, 6.54 g/cm³", "Neighbours: Tl has 6 S at 3.32 Å [TlS₆ octahedron, angles 80 to 100°]. Bi has 6 S at 2.95 Å [BiS₆ octahedron, angles 87 to 93°]. S has 3 Bi at 2.95 Å and 3 Tl at 3.32 Å.", "Formation energy: −0.532 eV per atom, from hcp Tl (space group P6_3/mmc), rhombohedral Bi (space group R-3m) and orthorhombic S₈ (space group Fddd).", "Magnetism: no moments survive from a start with parallel spins.", "Band gap (vdW-DF2): 0.63 eV, direct, at Γ. Spin–orbit coupling, which is left out, may narrow or close this gap. In our tests on 266 insulators with bismuth, pooled over methods from PBE and r²SCAN to hybrids and G₀W₀, it took 0.45 eV off the gap in the median, and up to 1.7."]}, "run_times": {"this_calculation": ["VASP, vdW-DF2 single point (4 atoms, 49 k-points, spin-polarised, light settings): 18 s on 16 vCPUs (Intel Xeon).", "The learned potential PET-OMat, finite-difference Hessian to precondition DFT's relaxation, 2 runs (4 atoms): 8 s each on 4 vCPUs (Intel Xeon).", "VASP, vdW-DF2 relaxation, 2 runs (4 atoms): 79 s (196 k-points, 3 steps) and 88 s (100 k-points, 4 steps) on 16 vCPUs (AMD EPYC).", "VASP, vdW-DF2 single point with band energies (4 atoms, 196 k-points, bands at 153 k-points): 53 s on 16 vCPUs (AMD EPYC).", "Together these used 65 vCPU-minutes."]}}